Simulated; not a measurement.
{"formula": "La4AgN2", "space_group": "Cmcm", "property": "relaxed structure and formation energy", "method": {"name": "r²SCAN", "program": "dft", "known_error": "On compounds other than oxides and halides in our tests, it missed measured formation enthalpies by 0.06 eV per atom and volumes by 1.6% on average. Its competing phases and elements may have used any of our builds. Put on one zero, their energies agreed within 0.13 meV per atom in nine of ten, but about one magnetic run in fifty ended in another state."}, "notes": ["A learned potential took the relaxation's first steps, and DFT finished it. No distortion of lower symmetry was looked for, except any that an order of spins or orbitals brings, so the crystal may be unstable against one.", "The hull is built from a list of measured and predicted phases of these elements, in the same method. Most of those were relaxed by a learned potential and then loosely by DFT, which in a few left the potential's cell as it was.", "In our tests the cohesive energies of 22 transition metals missed by 0.4 eV per atom on average, and a compound carries its elements' errors in proportion.", "The states at the Fermi level are averaged over about 0.1 eV.", "A label such as La1 counts that element's sites, in the structure's order.", "The formation energy is relative to double hcp La, fcc Ag and N₂ molecules.", "Our list of phases has no other structure of this formula, so none was compared.", "r²SCAN can give a metal moments that are too large, or that the real one lacks, and can choose the wrong order."], "caution": "Some of these results are doubtful; see the notes after them.", "values": {"formation_energy_eV_per_atom": -0.884, "energy_above_hull_meV_per_atom": 94, "cohesive_energy_eV_per_atom": 4.91, "band_gap_eV": 0.0, "states_at_fermi_level_per_eV_per_atom": 0.65, "unenhanced_sommerfeld_coefficient_mJ_per_K2_per_mol_of_atoms": 1.53, "density_g_per_cm3": 6.79, "volume_Å3_per_atom": 24.15, "magnetic_order": "ferromagnetic", "kind_of_order_is_decided_in_this_method": false, "net_moment_μB_per_formula_unit": 0.9, "dimensions_of_bonding": 3, "is_polar": false, "nearest_neighbours_Å": {"La–N": 2.51, "La–Ag": 3.04}, "neighbours": {"La1": "4 N at 2.69 Å, 8 La (2 at 3.64, 2 at 3.76 and 4 at 3.91 Å) and 2 Ag at 3.79 Å", "La2": "2 N at 2.96 Å, 2 Ag at 3.04 Å and 6 La (4 at 3.65 and 2 at 3.76 Å)", "La3": "3 N (1 at 2.51 and 2 at 2.55 Å), 2 Ag at 3.21 Å and 9 La at 3.52 to 3.91 Å", "Ag": "8 La (2 at 3.04, 4 at 3.21 and 2 at 3.79 Å) and 2 Ag at 3.76 Å", "N": "6 La at 2.51 to 2.96 Å [NLa₆ octahedron, uneven bonds, angles 83 to 97°]"}, "lowest_mixture_of_other_formulas": [{"formula": "La3AgN", "space_group": "Pnma", "share_of_atoms": 0.714, "formation_energy_eV_per_atom": -0.757, "structure_is_by_analogy": true}, {"formula": "LaN", "space_group": "I4mm", "share_of_atoms": 0.286, "formation_energy_eV_per_atom": -1.531, "structure_is_from": "our own calculations"}], "energy_above_that_mixture_meV_per_atom": 94}, "structure": {"cell": {"a": 3.762, "b": 12.811, "c": 14.029}, "sites": [["La", "4a", 0, 0, 0], ["La", "4c", 0, 0.4267, 0.25], ["La", "8f", 0, 0.2592, 0.6058], ["Ag", "4c", 0, 0.1127, 0.25], ["N", "8f", 0, 0.3592, 0.0482]], "relaxed_in": "r²SCAN", "before_relaxation": {"source": "a calculated one from the Alexandria database", "space_group": "Cmcm", "cell": {"a": 3.806, "b": 12.735, "c": 13.822}, "sites": [["La", "4a", 0, 0, 0], ["La", "4c", 0, 0.4213, 0.25], ["La", "8f", 0, 0.2627, 0.6042], ["Ag", "4c", 0, 0.1088, 0.25], ["N", "8f", 0, 0.3593, 0.0534]]}}, "notes_on_the_results": {"notes": ["Through its 4 N, La1 shares edges with 4 La, and corners with 12 La (La–N–La 93 to 174°). Through its 2 N, La2 shares corners with 10 La (La–N–La 83 to 166°). Through its 3 N, La3 shares edges with 3 La, and corners with 9 La (La–N–La 83 to 174°). That count leaves out Ag.", "The LaN in the mixture lies 12 meV per atom below a measured form, which is in space group Fm-3m (COD 1537959).", "The magnetic order is undecided, since a rougher run with opposed spins, which are slight within the atomic spheres, ended near or below parallel spins and wasn't followed up."]}, "run_times": {"relaxation_and_ground_state": ["The learned potential PET-MAD, first guess at the structure, which DFT may not use (14 atoms): 10 s on 4 vCPUs (Intel Xeon).", "r²SCAN single point, 5 runs (14 atoms): from 20 s (96 k-points, light settings) to 75 s (40 k-points, spin-polarised) on 4 vCPUs, summing to 3.3 min.", "r²SCAN single point, 7 runs: from 17 s (14 atoms, 324 k-points) to 81 s (28 atoms, 48 k-points, spin-polarised, light settings) on 16 vCPUs, summing to 5.7 min.", "r²SCAN relaxation, 5 runs: from 17 s (14 atoms, 180 k-points, 5 steps) to 7.1 min (28 atoms, 160 k-points, spin-polarised, 3 steps) on 16 vCPUs, summing to 16 min.", "r²SCAN single point with band energies (14 atoms, 320 k-points, bands at 150 k-points, spin-polarised): 93 s on 16 vCPUs (AMD EPYC).", "Together these used 6.3 vCPU-hours."]}}